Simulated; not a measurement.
{"material": "amorphous Ge₃₈As₂₃Te₃₉", "family": "infrared chalcogenide glasses", "design": {"base": "Ge", "second": "Te", "second_percent": 39, "third": "As", "third_percent": 23, "fourth": null, "fourth_percent": 0}, "nominal_atomic_percent": {"As": 23.0, "Ge": 38.0, "Te": 39.0}, "method": "One cell of this glass, which learned potentials quenched from the melt and DFT then relaxed. One cell's values scatter about the glass's. The melts were cooled under a load, which was chosen to bring six trial glasses near their measured densities. So fast a quench leaves more disorder than a real glass has, and the composition may really crystallise or unmix. VASP then calculated the cells in r²SCAN+rVV10 at one k-point, without spin. A cell counts as relaxed if no force is over 0.15 eV/Å. A learned potential proposes how the ions follow a strain or a field, and directions in which it slides are pinned. That can leave one cell's modulus a fifth too high. The moduli are Voigt's averages, an upper bound. Neighbours are counted within 0.4 Å of the sum of their covalent radii but not across four-membered rings, and their means are over the atoms. The mean bond length averages each kind of bond's median. The formation energy is from the elements' crystals and molecules, whose runs had their own cutoff and k-meshes, with no correction. The electrons' responses are plain r²SCAN's. The spectrum is of independent electrons on a finer mesh, with the empty bands raised by HSE06's shift. Tauc's line is fitted where α is 100,000 to 400,000 per cm. The index is at 1550 nm, from that spectrum alone. The index leaves out the defects' absorption, below the Tauc gap or under 0.25 eV in r²SCAN. A nearly gapless cell's index can be a fifth from the others'.", "check_against_measurements": {"summary": "Against measurements on chalcogenide films and glasses, this method's mean error, and its root-mean-square error in a change, were: density 3% low and 4% (32 cases, and 1 with no value); Young's modulus 14% low and 20% (32 cases); index 7% high and 11% (18 cases); dielectric constant κ 4% high and 24% (8 cases, and 2 with no value); Tauc gap 22% low and 29% (27 cases). Over amorphous materials of all sorts, they were 1% high and 2% for 50 bond lengths, and 1% high and 13% for 53 coordination numbers. Between like materials the Tauc gap did no better than predicting no change. There were too few cases to judge dielectric constant κ. No formation energy or thermal conductivity was compared.", "properties": {"density": {"bar": "met", "least_change_taken_as_resolved": "10%"}, "Young's modulus": {"bar": "missed, with an error in a change of 20%, against a bar of 13% and 44% for predicting no change", "least_change_taken_as_resolved": "22%"}, "refractive index": {"bar": "missed, with an error in a change of 11%, against a bar of 3.5% and 22% for predicting no change", "least_change_taken_as_resolved": "13%"}, "mean bond length": {"bar": "missed, with an error in a change of 2.7% among films, against a bar of 2% and 22% for predicting no change", "least_change_taken_as_resolved": "4%"}, "mean coordination number": {"bar": "missed, with an error in a change of 13% (15% among films), against a bar of 10% and 69% for predicting no change", "least_change_taken_as_resolved": "17%"}}, "failed": {"Tauc gap, between like materials": "an error in a change of 29%, against a bar of 9% and 24% for predicting no change"}}, "atoms_in_the_cell": {"As": 22, "Ge": 37, "Te": 38}, "density_g_per_cm3": 5.298, "youngs_modulus_gpa": 32.802, "mean_coordination": 3.072, "mean_bond_length_angstrom": 2.602, "formation_energy_ev_per_atom": 0.068, "refractive_index": 4.63, "tauc_gap_ev": 0.348, "bulk_modulus_gpa": 22.859, "shear_modulus_gpa": 13.008, "hse06_gap_between_levels_at_gamma_ev": 0.368, "failures": ["It gave no response to a field. Its gap in r²SCAN is under 0.25 eV, which is too narrow for a finite field."], "structure_from_the_learned_potential": {"cubic_cell_side_angstrom": 14.227, "positions_angstrom": {"As": [[13.867, 10.397, 8.862], [6.716, 0.412, 9.971], [7.837, 3.445, 11.184], [0.773, 1.856, 12.321], [8.992, 11.91, 5.446], [5.904, 9.389, 4.763], [0.994, 7.646, 6.994], [9.009, 1.411, 10.294], [1.93, 9.408, 5.487], [13.054, 8.248, 7.922], [14.153, 1.604, 2.34], [5.8, 0.663, 3.289], [12.364, 12.144, 8.013], [12.538, 7.711, 4.011], [1.509, 4.096, 13.032], [7.837, 2.495, 13.466], [11.302, 4.318, 7.938], [0.34, 1.674, 8.19], [11.625, 3.691, 13.052], [9.113, 13.152, 7.586], [6.681, 13.496, 7.775], [1.913, 0.307, 3.156]], "Ge": [[6.385, 11.097, 8.418], [9.071, 12.894, 1.406], [6.296, 0.57, 13.507], [3.411, 10.671, 2.641], [9.486, 2.617, 8.156], [2.526, 4.986, 8.214], [3.795, 1.529, 2.1], [5.19, 9.231, 12.516], [7.416, 2.492, 2.95], [4.892, 1.637, 8.287], [8.92, 7.078, 3.959], [7.808, 4.084, 4.864], [8.636, 10.404, 0.748], [0.011, 9.613, 3.345], [13.587, 5.396, 13.165], [7.625, 10.079, 6.427], [4.028, 10.177, 8.295], [11.562, 8.108, 0.981], [6.832, 12.925, 11.834], [11.733, 12.039, 1.926], [13.251, 3.469, 9.201], [8.766, 6.552, 13.058], [7.074, 4.045, 1.002], [5.132, 11.58, 1.076], [6.634, 13.557, 1.393], [11.644, 8.786, 6.006], [4.144, 8.685, 6.345], [11.31, 11.2, 5.962], [9.853, 4.795, 11.708], [1.038, 3.576, 1.197], [12.833, 2.396, 11.361], [12.506, 12.176, 12.185], [10.232, 1.519, 13.912], [1.669, 3.175, 6.796], [0.272, 6.552, 4.938], [1.471, 9.291, 12.071], [1.898, 1.741, 10.102]], "Te": [[6.33, 6.407, 12.195], [12.173, 0.073, 10.483], [9.789, 1.467, 2.37], [12.987, 12.319, 4.325], [10.614, 6.127, 9.675], [13.542, 5.5, 1.553], [3.865, 3.574, 10.0], [11.279, 10.76, 9.976], [9.39, 13.187, 12.999], [3.838, 1.395, 13.728], [14.077, 3.972, 5.103], [9.187, 7.915, 6.683], [7.305, 3.859, 7.438], [12.952, 0.047, 0.523], [3.228, 4.07, 2.649], [9.164, 5.628, 1.219], [10.068, 9.564, 2.815], [10.278, 4.779, 4.544], [7.509, 10.328, 10.565], [1.72, 12.487, 1.598], [3.355, 8.537, 10.236], [4.42, 11.926, 12.745], [6.352, 6.139, 4.147], [9.92, 8.933, 13.026], [0.96, 11.829, 11.701], [13.444, 7.848, 12.072], [2.894, 8.554, 14.085], [0.492, 5.589, 9.715], [6.379, 9.188, 1.049], [4.408, 6.098, 6.685], [3.737, 2.025, 5.854], [4.937, 5.392, 0.308], [4.943, 11.832, 4.663], [1.961, 11.498, 7.397], [2.054, 7.424, 3.269], [3.384, 13.932, 9.648], [10.093, 0.969, 6.26], [13.356, 10.099, 0.745]]}}, "structure_relaxed_by_dft": {"cubic_cell_side_angstrom": 14.226, "positions_angstrom": {"As": [[13.861, 10.402, 8.86], [6.753, 0.505, 9.978], [7.812, 3.448, 11.172], [0.732, 1.785, 12.318], [8.984, 11.956, 5.45], [5.953, 9.504, 4.701], [1.031, 7.668, 6.945], [9.096, 1.428, 10.323], [1.923, 9.504, 5.482], [13.076, 8.261, 7.889], [14.114, 1.53, 2.426], [5.806, 0.696, 3.338], [12.346, 12.12, 7.978], [12.434, 7.536, 4.008], [1.491, 3.995, 13.083], [7.852, 2.573, 13.491], [11.344, 4.248, 7.884], [0.39, 1.687, 8.152], [11.565, 3.698, 12.971], [9.118, 13.189, 7.612], [6.671, 13.389, 7.901], [1.879, 0.239, 3.238]], "Ge": [[6.463, 10.963, 8.537], [9.068, 12.938, 1.541], [6.247, 0.75, 13.679], [3.426, 10.752, 2.55], [9.479, 2.645, 8.2], [2.542, 5.144, 8.247], [3.758, 1.592, 2.233], [5.233, 9.098, 12.3], [7.431, 2.518, 2.945], [4.954, 1.656, 8.266], [8.844, 7.235, 4.04], [7.826, 4.081, 4.92], [8.688, 10.417, 0.68], [14.193, 9.407, 3.374], [13.558, 5.276, 13.209], [7.616, 10.145, 6.442], [4.116, 10.045, 8.316], [11.612, 8.169, 0.962], [6.832, 13.286, 12.012], [11.785, 12.022, 1.928], [13.244, 3.422, 9.185], [8.745, 6.621, 12.983], [7.056, 4.131, 1.017], [5.195, 11.568, 0.952], [6.623, 13.591, 1.455], [11.646, 8.781, 5.973], [4.186, 8.693, 6.23], [11.31, 11.214, 5.891], [9.835, 4.849, 11.609], [0.986, 3.494, 1.269], [12.814, 2.362, 11.337], [12.417, 12.194, 12.157], [10.22, 1.483, 13.867], [1.729, 3.267, 6.846], [0.248, 6.499, 4.937], [1.484, 9.178, 12.176], [1.912, 1.705, 10.094]], "Te": [[6.268, 6.281, 12.171], [12.222, 0.03, 10.411], [9.808, 1.434, 2.337], [12.893, 12.555, 4.314], [10.776, 6.139, 9.613], [13.276, 5.221, 1.596], [3.834, 3.558, 9.979], [11.236, 10.749, 9.962], [9.358, 13.031, 12.991], [3.788, 1.478, 13.817], [14.081, 3.929, 5.139], [9.137, 7.987, 6.751], [7.314, 3.991, 7.527], [12.994, 0.03, 0.511], [3.146, 4.138, 2.729], [9.159, 5.739, 1.159], [10.137, 9.68, 2.773], [10.243, 4.963, 4.494], [7.447, 9.657, 10.502], [1.777, 12.576, 1.462], [3.3, 8.388, 10.187], [4.616, 11.903, 12.573], [6.338, 6.09, 4.08], [10.035, 8.969, 12.976], [0.912, 11.71, 11.821], [13.423, 7.774, 12.146], [2.963, 8.637, 14.186], [0.41, 5.574, 9.748], [6.451, 9.175, 0.953], [4.461, 6.11, 6.574], [3.76, 2.002, 5.855], [4.884, 5.5, 0.334], [4.832, 11.885, 4.653], [2.031, 11.403, 7.42], [1.858, 7.367, 3.068], [3.428, 13.906, 9.576], [10.012, 1.033, 6.257], [13.454, 10.126, 0.78]]}}, "run_times": ["melt and quench on a learned NEP in LAMMPS, and an anneal on PET-MAD-S 1.6, 6 runs (97 to 103 atoms): 730 to 1,059 s each on 4 vCPUs (AMD EPYC, Intel Xeon).", "r²SCAN+rVV10 relaxation in VASP, 6 runs (97 to 103 atoms): 536 to 1,422 s each on 16 vCPUs (AMD EPYC, Intel Xeon).", "r²SCAN response to a field in VASP, 3 runs (97 to 103 atoms): 2,798 to 3,577 s each on 16 vCPUs (AMD EPYC).", "r²SCAN+rVV10 force constants in VASP, 3 runs (97 to 103 atoms): 661 to 950 s each on 16 vCPUs (AMD EPYC, Intel Xeon).", "r²SCAN+rVV10 elastic constants in VASP, 6 runs (97 to 103 atoms): 694 to 1,572 s each on 16 vCPUs (AMD EPYC).", "HSE06 levels in VASP, 4 runs (97 to 103 atoms): 201 to 470 s each on 16 vCPUs (AMD EPYC, Intel Xeon).", "r²SCAN optical spectrum in VASP, 4 runs (97 to 103 atoms): 552 to 908 s each on 16 vCPUs (AMD EPYC, Intel Xeon).", "r²SCAN response to a field in VASP, with no result: 105 s on 16 vCPUs (AMD EPYC)."]}